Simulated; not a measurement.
{"formula": "Sc4AuAsSe2", "space_group": "P2/m", "property": "optical response and colour of a metal", "method": {"name": "r²SCAN", "program": "dft", "known_error": "In our tests on 21 metals, its reflectance near 633 nm missed the measured one by 4 percentage points in the median, but by 19 to 28 in copper, TiN and AuAl₂, and in an earlier test by 38 in VN."}, "notes": ["The spectrum is that of independent particles, without local fields or spin–orbit coupling. The free electrons' damping isn't calculated, but taken as 0.1 eV. The transitions between bands are smeared by 0.1 eV, and their lifetimes, which would smooth peaks and dips, are left out.", "A reflectance is a flat surface's at normal incidence, and the colour is that of its mirror reflection in daylight. They and ε are means over polarisations. The film is free-standing and has that mean ε, and the sunlight is AM1.5G. The sphere is far smaller than the wavelength, and a value for a range is a mean over photon energy.", "The lowest plasmon is taken as the first energy at which ε₁ rises through zero with an ε₂ under 2, or under 5 if that zero is sharp. The strongest peak of energy loss can lie far higher. Over 8 eV ε₁ often grazes zero, so the plasmon can be many eV wide, and another zero could have counted. Its energy hasn't been tested against measurement."], "structure": {"cell": {"a": 6.73, "b": 3.826, "c": 6.819, "beta": 108.54}, "sites": [["Sc", "2m", 0.2567, 0, 0.7579], ["Sc", "2n", 0.2526, 0.5, 0.248], ["Au", "1a", 0, 0, 0], ["As", "1e", 0.5, 0.5, 0], ["Se", "1f", 0, 0.5, 0.5], ["Se", "1g", 0.5, 0, 0.5]], "relaxed_in": "r²SCAN", "starting_structure": "a calculated one from the Alexandria database"}, "values": {"unscreened_plasma_energy_of_free_electrons_eV": 2.84, "least_unscreened_plasma_energy_over_polarisations_eV": 2.72, "polarisation_of_plasmon_and_onset": "none, as they are those of the mean ε", "lowest_plasmon_eV": 16.28, "interband_onset_eV": null, "reflectance_percent": {"450 nm": 33, "550 nm": 35, "633 nm": 39, "650 nm": 38}, "permittivity_at_633_nm": {"ε1": 3.3, "ε2": 11}, "interband_ε2": {"0.5 eV": 51, "0.75 eV": 33, "1 eV": 15, "1.25 eV": 11, "1.5 eV": 9.4, "2 eV": 11, "3 eV": 7.4, "5 eV": 8.7}, "colour_CIELAB": {"L*": 66, "a*": 3, "b*": 4, "C*": 5}, "sunlight_absorbed_by_an_opaque_piece_percent": 55, "daylight_through_a_10_nm_film_percent": 44, "width_of_hyperbolic_range_eV": 0.0, "absorption_of_a_small_sphere_in_water_um2_per_um3": {"400 to 700 nm": 19, "700 to 1350 nm": 11}, "mean_interband_ε2_from_800_to_2500_nm": 22}, "ground_state": {"method": "r²SCAN", "program": "dft", "energy_above_hull_meV_per_atom": 76, "magnetic_order": "none"}, "notes_on_the_results": {"notes": ["The free electrons' plasma energy is 2.84 eV (2.9 at 46° from a, 2.9 at 28° from c and 2.7 along b). The mean ε₁ first rises through zero at 1.48 eV, but with an ε₂ of 9.8 that is too damped to count as a plasmon. The lowest zero that is sharp, or has little loss, is the plasmon at 16.28 eV.", "Up to 8 eV, the mean ε₂ of the transitions between bands has a local peak of 10 at 4.6 eV. It is already over 1 at 0.3 eV, the lowest energy that is looked at, so no onset is given. A clear window, in which it stays under 1 just above the plasmon, is looked for only where the plasmon lies under 5 eV.", "At 633 nm, depending on the polarisation, the reflectance runs from 37 to 42%, a contrast of 5 points.", "The absorption of a small sphere of it in water has no strong, clear peak between 0.5 and 5 eV, but rises to 46 μm² per μm³ by 5 eV. The sphere's plasmon needs ε₁ near −3.5 and a small ε₂.", "From 6.58 eV to 7.21 eV, ε₁ is negative for one polarisation and positive for another, and that is the widest of several such stretches. But to count as hyperbolic it has to be larger in size than ε₂ in both, and no such range is 0.05 eV wide. Within that stretch it comes nearest at 6.96 eV, where ε is −1.0 + 4.9i along a and 0.45 + 5.9i perpendicular to the ab plane."]}, "run_times": {"this_property": ["r²SCAN single point with independent-particle optics (8 atoms, 384 k-points, 192-point k-mesh for the optics, 124 bands, k·p interpolation between the k-points): 2.0 min on 4 vCPUs (Intel Xeon)."]}}